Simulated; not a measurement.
{"formula": "Y2Cu(SO4)2(TeO3)2", "space_group": "P-1", "property": "surface energy and band edges", "of": {"face": "(0 0 1)", "termination": "half a plane of Cu, with O at 0.44 Å beneath it as cut"}, "method": {"name": "r²SCAN on a slab, with HSE06 for the band edges that are marked so", "program": "dft"}, "notes": ["The cut leaves half of one plane on each side, and a face that ends in a whole plane can have very different values.", "The cut breaks 7.4 Cu–O (1.94 to 2.31 Å) bonds per nm², for the two new faces together.", "The slab is bare and stoichiometric. A learned potential (PET-OMat) chose its cut and starting positions, from which r²SCAN relaxed it, with its middle held.", "The values leave out spin–orbit coupling.", "The remaining notes are on the crystal's structure and ground state.", "r²SCAN can choose the wrong magnetic order, or give one to a crystal that really has none."], "caution": "Some of these results are doubtful; see the notes after them.", "values": {"surface_energy_J_per_m2": null, "ionisation_energy_eV": null, "electron_affinity_eV": null}, "structure": {"cell": {"a": 5.162, "b": 7.847, "c": 8.132, "alpha": 62.34, "beta": 74.11, "gamma": 85.26}, "sites": [["Y", "2i", 0.0673, 0.2505, 0.5206], ["Cu", "1a", 0, 0, 0], ["Te", "2i", 0.4925, 0.7279, 0.1528], ["S", "2i", 0.2568, 0.7461, 0.7507], ["O", "2i", 0.1477, 0.5842, 0.7391], ["O", "2i", 0.1415, 0.7436, 0.937], ["O", "2i", 0.1773, 0.9212, 0.5935], ["O", "2i", 0.2528, 0.928, 0.1562], ["O", "2i", 0.2542, 0.56, 0.3885], ["O", "2i", 0.2705, 0.1864, 0.7568], ["O", "2i", 0.4473, 0.2606, 0.2861]], "relaxed_in": "r²SCAN", "starting_structure": "a measured one from the Crystallography Open Database", "slab": {"atoms": 126, "thickness_A": 20.8, "surface_cell": {"a": 7.85, "b": 10.32, "gamma": 94.7}}}, "ground_state": {"method": "r²SCAN", "program": "dft", "energy_above_hull_meV_per_atom": 0, "magnetic_order": "antiferromagnetic"}, "notes_on_the_results": {"notes": ["The slab, or the cell that it's set against, may not have kept the crystal's state of spins and orbitals, since the slab has under a quarter of that cell's gap. So its figures are unreliable, and none is given as a value.", "The remaining notes are on the crystal's structure and ground state.", "Without a U, the gap in r²SCAN of a compound with moments on an open d shell can be several times too narrow."], "on_the_method": {"known_error": "None applies, since it gives no value."}}, "run_times": {"this_property": ["The learned potential PET-OMat, first guess at the structure, which DFT may not use (42 atoms): 17 s on 4 vCPUs (AMD EPYC).", "The learned potential PET-OMat, screening and relaxations of candidate slabs, 4 runs: from 2.9 min (at most 96 atoms, 1 face) to 21 min (at most 200 atoms, 9 faces) on 16 vCPUs, summing to 33 min.", "r²SCAN relaxation in a fixed cell, 8 runs (spin-polarised, cell with vacuum): from 87 s (84 atoms, 6 k-points, 8 steps) to 6.2 min (126 atoms, 9 k-points, 7 steps) on 16 vCPUs (AMD EPYC), summing to 26 min.", "r²SCAN single point, 16 runs (spin-polarised): from 21 s (42 atoms, 24 k-points) to 4.9 min (126 atoms, 12 k-points, cell with vacuum) on 16 vCPUs (AMD EPYC), summing to 22 min.", "r²SCAN single point with band energies, 5 runs (spin-polarised): from 22 s (42 atoms, 18 k-points, bands at 1 k-point) to 8.5 min (126 atoms, 12 k-points, bands at 17 k-points, cell with vacuum) on 16 vCPUs (AMD EPYC), summing to 21 min.", "HSE06 single point with band energies (42 atoms, 18 k-points, bands at 2 k-points, spin-polarised): 1.8 min on 32 vCPUs (AMD EPYC).", "HSE06 single point, 4 runs (84 atoms, spin-polarised, cell with vacuum): from 90 min to 2.0 h (both of those: 4 k-points) on 32 vCPUs (AMD EPYC), summing to 6.9 h.", "Together these used 250 vCPU-hours.", "These runs were for 4 cuts of its faces together."]}}